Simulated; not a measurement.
{"formula": "C14H16O4S", "space_group": "P-1", "property": "band gap", "method": {"name": "HSE06, without phonons or spin–orbit coupling, but for the values that name the coupling", "program": "dft", "known_error": "In our tests on crystals of molecules or rare-gas atoms, HSE06's gap was 2 to 4.6 eV narrower than our G₀W₀'s and 3.8 narrower than one measured band gap, though 0.3 above one edge of absorption."}, "notes": ["Coordinates of k are in the reciprocal axes of the conventional cell."], "structure": {"cell": {"a": 7.937, "b": 8.689, "c": 10.209, "alpha": 106.92, "beta": 91.88, "gamma": 111.7}, "sites": [["C", "2i", 0.0479, -0.0093, 0.1993], ["C", "2i", 0.0959, 0.7175, 0.2867], ["C", "2i", 0.1446, 0.036, 0.3407], ["C", "2i", 0.1693, 0.6988, 0.1505], ["C", "2i", 0.1692, 0.9021, 0.3839], ["C", "2i", 0.1979, 0.5404, 0.0888], ["C", "2i", 0.1996, 0.8115, 0.0753], ["C", "2i", 0.2133, 0.3671, 0.435], ["C", "2i", 0.2183, 0.1989, 0.4391], ["C", "2i", 0.2611, 0.9632, 0.5163], ["C", "2i", 0.3098, 0.8671, 0.6004], ["C", "2i", 0.3884, 0.6885, 0.9515], ["C", "2i", 0.4278, 0.6472, 0.8052], ["C", "2i", 0.4393, 0.2143, 0.9419], ["H", "2i", 0.0238, 0.0987, 0.181], ["H", "2i", 0.0548, 0.3345, 0.7323], ["H", "2i", 0.0819, 0.1237, 0.8248], ["H", "2i", 0.1111, 0.3981, 0.4949], ["H", "2i", 0.1307, 0.6326, 0.333], ["H", "2i", 0.1785, 0.3612, 0.3289], ["H", "2i", 0.2306, 0.8591, 0.6858], ["H", "2i", 0.2997, 0.5823, 0.7324], ["H", "2i", 0.2831, 0.7339, 0.5355], ["H", "2i", 0.3457, 0.4768, 0.4792], ["H", "2i", 0.3584, 0.2938, 0.9574], ["H", "2i", 0.3599, 0.0899, 0.9562], ["H", "2i", 0.4554, 0.93, 0.6453], ["H", "2i", 0.5034, 0.5628, 0.7906], ["H", "2i", 0.4721, 0.1911, 0.8372], ["H", "2i", 0.5129, 0.7681, 0.7872], ["O", "2i", 0.1516, 0.4141, 0.1294], ["O", "2i", 0.1598, 0.9503, 0.0942], ["O", "2i", 0.2771, 0.5273, 0.9704], ["O", "2i", 0.28, 0.7926, 0.9622], ["S", "2i", 0.318, 0.1865, 0.5865]], "relaxed_in": "r²SCAN+rVV10", "starting_structure": "a measured one from the Crystallography Open Database"}, "values": {"band_gap_eV": 4.31, "gap_type": "indirect, but nearly direct", "valence_top_at": "zone-boundary point k = (0.5, −0.5, 0)", "conduction_bottom_at": "zone-boundary point k = (0, 0.5, −0.5)", "least_direct_gap_eV": 4.34, "least_direct_gap_at": "zone-boundary point k = (0.5, −0.5, 0)", "band_gap_with_spin_orbit_eV": 4.31}, "ground_state": {"method": "r²SCAN+rVV10", "program": "dft", "energy_above_hull_meV_per_atom": 180, "band_gap_eV": 3.51, "magnetic_order": "none"}, "notes_on_the_results": {"notes": ["Spin–orbit coupling doesn't change the gap in r²SCAN on this structure, and so is taken not to change HSE06's."]}, "run_times": {"this_property": ["HSE06 single point with band energies (70 atoms, 12 k-points, bands at 6 k-points): 19 s on 32 vCPUs (AMD EPYC).", "r²SCAN single point, 2 runs (70 atoms): 9 s (18 k-points) and 21 s (72 k-points) on 16 vCPUs (AMD EPYC).", "r²SCAN single point with band energies, 3 runs (70 atoms, 18 k-points): from 15 s (bands at 30 k-points) to 52 s (bands at 95 k-points) on 16 vCPUs, summing to 88 s.", "r²SCAN+SOC single point with band energies (70 atoms, 18 k-points, with a search for the band edges over many further k-points): 26 s on 16 vCPUs (AMD EPYC).", "Together these used 49 vCPU-minutes.", "Of these, the runs added for a study of the band edges with spin–orbit coupling (methods run: r²SCAN, r²SCAN+SOC) used 38 vCPU-minutes.", "A calculation may also rest on runs that weren't added for it."]}}